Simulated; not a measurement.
{"formula": "RbNaN4", "space_group": "I4_1/amd", "property": "relaxed structure and formation energy", "method": {"name": "r²SCAN", "program": "dft", "known_error": "On compounds other than oxides and halides in our tests, it missed measured formation enthalpies by 0.06 eV per atom and volumes by 1.6% on average. Its competing phases and elements may have used any of our builds. Put on one zero, their energies agreed within 0.13 meV per atom in nine of ten, but about one magnetic run in fifty ended in another state."}, "notes": ["A learned potential took the relaxation's first steps, and DFT finished it. No distortion of lower symmetry was looked for, except any that an order of spins or orbitals brings, so the crystal may be unstable against one.", "The states at the Fermi level are averaged over about 0.1 eV.", "The formation energy is relative to bcc Rb, bcc Na and N₂ molecules.", "Our list of phases has no other structure of this formula, so none was compared.", "r²SCAN can give a metal moments that are too large, or that the real one lacks, and can choose the wrong order."], "caution": "Some of these results are doubtful; see the notes after them.", "structure": {"origin_choice": 2, "cell": {"a": 5.987, "c": 11.635}, "sites": [["Rb", "4a", 0, 0.75, 0.125], ["Na", "4b", 0, 0.25, 0.375], ["N", "16h", 0, 0.1522, 0.6154]], "relaxed_in": "r²SCAN", "before_relaxation": {"source": "a calculated one from the Alexandria database", "space_group": "I4_1/amd", "origin_choice": 2, "cell": {"a": 6.047, "c": 12.068}, "sites": [["Rb", "4a", 0, 0.75, 0.125], ["Na", "4b", 0, 0.25, 0.375], ["N", "16h", 0, 0.1521, 0.6189]]}}, "values": {"formation_energy_eV_per_atom": -0.145, "energy_above_hull_meV_per_atom": 25, "cohesive_energy_eV_per_atom": 3.64, "band_gap_eV": 0.0, "states_at_fermi_level_per_eV_per_atom": 0.34, "unenhanced_sommerfeld_coefficient_mJ_per_K2_per_mol_of_atoms": 0.81, "density_g_per_cm3": 2.62, "volume_Å3_per_atom": 17.38, "magnetic_order": "ferromagnetic", "kind_of_order_is_decided_in_this_method": false, "net_moment_μB_per_formula_unit": 1.69, "dimensions_of_bonding": 3, "is_polar": false, "nearest_neighbours_Å": {"N–N": 1.17, "Na–N": 2.41, "Rb–N": 3.05}, "neighbours": {"Rb": "12 N (8 at 3.05 and 4 at 3.08 Å)", "Na": "8 N (4 at 2.41 and 4 at 2.86 Å)", "N": "1 N at 1.17 Å, 2 Na at 2.41 and 2.86 Å and 3 Rb (2 at 3.05 and 1 at 3.08 Å)"}, "lowest_mixture_of_other_formulas": [{"formula": "NaN2", "space_group": "P4/mmm", "share_of_atoms": 0.5, "formation_energy_eV_per_atom": -0.142, "structure_is_from": "OQMD"}, {"formula": "RbN2", "space_group": "Immm", "share_of_atoms": 0.5, "formation_energy_eV_per_atom": -0.199, "structure_is_from": "Alexandria"}], "energy_above_that_mixture_meV_per_atom": 25}, "notes_on_the_results": {"notes": ["The hull is built from a list of measured and predicted phases of these elements, in the same method. Most of those were relaxed by a learned potential and then loosely by DFT, which in a few left the potential's cell as it was. Where a further search of such a phase's structure and magnetic order ended lower and lowers the hull, that result counts.", "A rougher run with slight opposed spins ended close enough in energy to parallel spins that those may not be the lowest, so the kind of order isn't decided.", "Through its 8 N, Na shares edges with 4 Na. That count leaves out Rb."]}, "run_times": {"relaxation_and_ground_state": ["The learned potential PET-MAD, first guess at the structure, which DFT may not use (12 atoms): 11 s on 4 vCPUs (Intel Xeon).", "r²SCAN single point, 9 runs (12 atoms): from 5 s (147 k-points, light settings) to 25 s (147 k-points, spin-polarised, light settings) on 4 vCPUs (Intel Xeon), summing to 2.1 min.", "r²SCAN single point, 3 runs (spin-polarised): from 12 s (24 atoms, 72 k-points, light settings) to 14 s (12 atoms, 432 k-points) on 16 vCPUs (Intel Xeon), summing to 38 s.", "r²SCAN relaxation, 2 runs (12 atoms, 200 k-points, 6 steps): 10 s and 14 s (spin-polarised) on 16 vCPUs (Intel Xeon).", "r²SCAN single point with band energies (12 atoms, 432 k-points, bands at 112 k-points, spin-polarised): 15 s on 16 vCPUs (Intel Xeon).", "Together these used 30 vCPU-minutes."]}}